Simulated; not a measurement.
{"film": "RuAl", "face": "RuAl(100)", "precursor": "Ru3(CO)12", "co_reactants": ["AlCl3", "H2"], "about": "A calculated cycle of thermal atomic layer deposition (ALD), in growth on one face of the film itself, so it says nothing of nucleation on another material. Its values are calculated, and use a measurement only where they say so. The precursor and the process may never have been tried, and volatility wasn't calculated. * marks an adsorbed species, (g) a gas and (s) a solid. Formulas show which atoms are joined, and no multiple bonds.", "caveat": "In rev-vdW-DF2's tests of this slab with Cl, CO and an adatom, a finer k-mesh than the energies' moved an energy of adsorption by up to 0.02 eV (0.9%), a wider cell (where the site was the same) by 0.02 eV (0.9%), and more held layers by 0.02 eV (1.2%), where the percentages are of those energies' mean size.", "series": ["Thermal ALD on RuAl(100) with AlCl3 and then H2, in which the metal's precursor changes", "Thermal ALD on RuAl(100) from Ru3(CO)12, in which the co-reactant changes", "Thermal ALD from Ru3(CO)12 and AlCl3 and then H2, in which the film or its face changes"], "conditions": "Ru3(CO)12 at 10 Pa for 2 s, then AlCl3 at 100 Pa for 10 s, then H2 at 100 Pa for 10 s, each followed by 5 s in vacuum. Single Ru(CO)4 units are in equilibrium with larger molecules, which are taken to land as such units with no barrier. Single AlCl3 units are in equilibrium with larger molecules, which are taken to land as such units with no barrier.", "method": {"slab": "The slab was cut from the crystal at rev-vdW-DF2's lattice (a = 2.993 Å), and is 8.8 Å thick, with its lowest 57% of atoms held and Al outermost. In rev-vdW-DF2 it had the lowest surface energy of 8 endings of 5 low-index faces that aren't polar, each in its smallest cell, at chemical potentials midway between those of the film's equilibria with its two neighbouring solids.", "dft": "Plane-wave PAW DFT in our DFT code. Each adsorbed fragment and each step was calculated alone on a slab about 11 to 14 Å wide. Learned potentials proposed poses and paths, and rev-vdW-DF2 gave the structures and the adsorbates' harmonic vibrations. r²SCAN+rVV10, optB88-vdW and RPBE are single points on those. optB88-vdW is close kin to rev-vdW-DF2, so their agreement shows little. RPBE has no dispersion, and can leave a molecule unbound on those structures, which acts as a false barrier to its landing, so its kinetics means little for bulky precursors.", "network": "The steps were listed by rule: the loss of each ligand, the scissions of small fragments, chosen transfers of H and of ligands, and the ways to volatile products. A step outside that list may be faster. A metal complex or silane that any of our cycles doses is taken only in the pose in which it lands, even where a step makes it on the face. Some have a form that is lower by 0.2 to about 2 eV, so such a step can be far too slow. No step here joins C* to C2*, which can matter. The co-reactant by itself runs on all this cycle's steps, which depend on the precursor's ligands, so its own deposit, and whether growth counts as self-limited, can differ greatly between cycles on one face.", "rates": "Harmonic transition-state theory, on the adsorbates' own modes less a saddle's lowest, with those under 50 cm⁻¹ raised to that, and ideal gases with their full entropy. There's no tunnelling, and equivalent paths count once. Diffusion and a molecule's landing in its adsorbed state are assumed to have no barrier. An atom joins or leaves a solid, with no barrier, as a bare adatom. On a flat face a lone one usually lies well above the solid, so the last ligand may leave more easily at a real step or island. A metal atom can also do so with one of the face's O, as at a kink, and in a further run with one halogen. Either can give etching, which may or may not be real. Where DFT's layers of a compound film's own elements, or of Al or Zn, gather into islands, atoms also pass straight between those and the solids, which can speed etching as well as growth, though a step's values are a lone adatom's. Other atoms first have to leave theirs.", "simulation": "Our own mean-field rate equations, with 15 sites a nm² and nothing fitted to measurements, ran from the clean face for up to 100 cycles. Residues can go on building up for thousands, so even a growth that isn't marked as still changing may later fall, or stop. By-products never return, one with a metal, Si or B but no C or H leaves no faster than its vapour pressure in that functional allows (where it isn't also a reactant, and the calculated solids and 100 Pa of O2 can make it up; RPBE's is often many powers of ten above the others', and can give false etching), and the face keeps its structure. In a cycle, residues stay on top and block the face, and a solid that their chemical potentials favour is only noted. The precursor was also run by itself, on the steps that all its cycles on this face share, and once more with its metal's carbides, nitrides, oxides and phosphides free to grow and one atomic layer of the film within reach. Any carbon of its own can also become graphite, with no barrier, in a third such run, and in no other. In those three its own O, and its N except on a nitride, are crowded as its other fragments are. No other solid has a surface of its own, so the model can miss the growth of an oxide that ends a real window. The cycles ended sooner only where they repeated exactly, or were very slow to integrate. Any others are marked as still changing if their deposit varied by over 5% plus 0.005 atoms a nm² in the last 30, unless they swing. A swing's mean can depend on the time steps. The metal and each calculated compound of the film's two elements can grow, with no barrier to nucleation or to mixing, though a bare metal atom reaches a compound only through its pure solid, and one atomic layer of the earlier film can react in each cycle, or in the whole of a reactant's run by itself. Many windows rest on that depth. Bare foreign adatoms that are under 1e-20 a site name no solid, unless the face also holds islands of them, or bare carbon chains. A gas whose solids weren't calculated is assumed to have another halide's vapour pressure: RuCl3 takes RuI3's. In rev-vdW-DF2 at 300 °C, 37 pairs of one metal's like chlorides, bromides and iodides, of which at least one was under 100 Pa, differed by a mean 0.8 powers of ten (6% of the free energy of vaporisation), and Mo's and Rh's fluorides by up to 4.", "crowding": "A fragment's binding weakens as in DFT's layers of it, or of one with the same two or more atoms other than H, and steeply beyond the densest, which a small cell can make too sharp for a large ligand. Any other, and NH3, is raised by the layer's spreading pressure times its van der Waals footprint, and if it's volatile by at most its binding. Any attraction in DFT's layers is left out, unless single atoms gather into islands. A gas with a calculated vapour pressure counts as volatile above 1e-4 Pa, a sharp switch that can itself start or stop the growth. Only this cycle's own layers lend their curves, so another cycle on this face may crowd the same fragment differently. A molecule that may lie on top of the layer takes almost no room, so one that evaporates slowly can pile up past a layer. A metal complex's saddle is raised as its reactants are, and any other by the mean of its two sides. There are no hydrogen bonds between unlike species, so NH3 and H2O are hindered too much. In 5678 of our rev-vdW-DF2 calculations of a fragment or a saddle in a layer of another, made after this rule was chosen, the mean rise was 0.52 eV, and 0.80 eV by this rule, whose mean error was 0.50 eV (77% of the rises' mean size). 40% of those layers were of O, CO, Cl or F, and 75% on pure metals. A full layer can jam, since a step's products need their whole size in it, which can give a false lack of growth. Growth can be very sensitive to those sizes: making one residue 7% smaller cut one cycle's a hundredfold, and giving fragments that differ only in H their own sizes, in place of one, moved some onsets by over 200 K, in several functionals alike. The model also assumes that H crowds only H, that bare metal atoms crowd only each other, that a co-reactant's own O, N, halogen, Si, B, Al or Zn species crowd only each other (but for O beside a halide or oxide precursor), and that all the rest crowd each other. In DFT's layers those groups do crowd each other. The assumption stands in for a real layer's defects and for reactions on top of it, so the groups' amounts can add up to more than a real face holds. One further run has a single group."}, "checks_against_measurements": ["This model missed our pass mark against published processes (70% of each outcome right, and temperatures within 50 K, better than guessing their median and 75% in order). So did an earlier version, whose cases guided its changes. It ran at its own doses, on flat faces, and is fitted to no case, but wasn't built blind to any. Growth counted, self-limited or not, at any temperature that the paper tried, unless one foreign solid stayed favoured. The figures are rev-vdW-DF2's. Its new cases are too few for a pass. Of 6 processes that grew the metal, it grew it in 3, but all of those are just old cases with one more dose. In 6 that grew an oxide or a nitride, it grew no metal, but nothing else either. For 7 precursors, its temperatures of decomposition were a mean 219 K from the published ones (42% of the absolute temperature; +162 K with its sign), or 120 K (23%; +40 K) if their carbon can become graphite, against 85 K for guessing their median. Many of the published ones are only upper bounds, and one is disputed. On the old cases, which are no test of the changes, it grew the metal in 19 of the 24 that did (RPBE in 4, and rev-vdW-DF2 in 2 if every adsorbate crowds every other), and wrongly in 3 of the 11 that didn't. It was off by 78 K (16%; +58 K) in 18 lowest reported temperatures of growth, against 47 K for guessing, and by 267 K (50%; +255 K) in 8 of decomposition, or 126 K (24%; +37 K) with graphite, against 86 K. Temperatures outside 50 to 650 °C count as those ends, and without graphite 9 of the 15 precursors didn't decompose below 650 °C. Most of the processes that grew the metal burn the ligands of Ru, Rh or Ir, and none confirms the model's growth from a chloride, or of a silicide or an aluminide.", "Against the tabulated enthalpies of 26 whole reactions of 12 precursors (halides, carbonyls and RuO₄), for each molecule of precursor, the mean absolute error was 1.57 eV (47% of the mean size) in rev-vdW-DF2, 1.59 (47%) in r²SCAN+rVV10, 1.94 (57%) in optB88-vdW and 1.76 (52%) in RPBE. Every one was too far uphill in every method, so the methods' spread doesn't show this error. VASP repeated three of them in all but RPBE, and was a further 0.05 to 0.36 eV uphill (2% to 13% of the error). In rev-vdW-DF2, 93 differences between them of over 0.3 eV (5.1 on average) were 15% off, and 95% had the right sign. So rev-vdW-DF2 missed our pass mark (0.5 eV and 15%). For 3 that burn two precursors' ligands, the mean absolute error was 5.53 eV (8.9% of the mean size) in rev-vdW-DF2, 4.46 (7.1%) in r²SCAN+rVV10, 5.67 (9.1%) in optB88-vdW and 4.88 (7.8%) in RPBE. So rev-vdW-DF2 missed our pass mark (the same).", "Against 15 barriers of small molecules on Ru, Rh, Ir and NiAl, derived from measurements (three are those of functionals that match molecular beams, one of them RPBE), the mean absolute error was 0.41 eV (46% of the mean size) in rev-vdW-DF2, 0.50 (55%) in r²SCAN+rVV10, 0.35 (39%) in optB88-vdW and 0.16 (18%) in RPBE. On average rev-vdW-DF2 put the 7 from the gas 0.56 eV (77%) too low, the 5 splittings on the surface 0.29 eV (31%) too low and the 3 recombinations 0.28 eV (22%) too high. In rev-vdW-DF2, 29 differences between them of over 0.2 eV (0.87 on average) were 58% off, and 86% had the right sign. So rev-vdW-DF2 missed our pass mark (0.2 eV and 25%, with differences under 50% off and 85% right in sign). RPBE met it. Trends between faces are barely tested. No measured case had a halogen, a precursor or a large ligand, or was on Mo or a silicide.", "Against 9 binding energies of H, O and small molecules on Ru, Rh and Ir, derived from measurements, the mean absolute error was 0.33 eV (29% of the mean size) in rev-vdW-DF2, 0.49 (43%) in r²SCAN+rVV10, 0.33 (29%) in optB88-vdW and 0.29 (25%) in RPBE. In rev-vdW-DF2, all of them were too strong. RPBE's error is mostly that of NH₃ and two alkanes, which it binds too weakly or not at all. In rev-vdW-DF2, 7 differences between them of over 0.2 eV (0.61 on average) were 25% off, and 100% had the right sign. So rev-vdW-DF2 missed our pass mark (0.2 eV and 25%, with differences under 50% off and 85% right in sign). Trends between faces are barely tested. No measured case had a halogen, a precursor or a large ligand, or was on Mo or a compound."], "this_network": {"fragments": 53, "steps": {"with a saddle": 72, "with no saddle on their lowest proposed path": 3, "with an estimated top": 1, "dropped, since a fragment of theirs falls apart by itself": 1}, "layers": 14}, "how_steps_are_given": "Each functional's list is the reaction energy and the barrier (electronic, in eV), and log10 of the rate constant per second at 200, 300 and 400 °C. All are for the bare face, and count from reactants that lie apart, so crowding changes them. A rate is the constant times each reactant's coverage, and a landing's is for one site at its dose's pressure. The bonds and the prefactor are rev-vdW-DF2's, and the prefactor goes with the electronic barrier at 300 °C. The lists of fastest steps rank only scissions, chosen transfers and desorption, and not additions or most other reverse steps, which may be faster.", "cycle": {"simulation": "rev-vdW-DF2's at 400 °C", "outcome": "self-limited growth, off the film's composition, with solid C favoured", "its last cycle's balance for each Ru atom, to two figures, without traces but with side reactions, which an endless supply of gas can make huge": "0.98 Ru(CO)4(g) + 0.44 AlCl3(g) + 0.66 H2(g) → 0.39 RuAl(s) + 0.6 Ru(s) + 0.062 AlCl(g) + 4 CO(g) + 1.3 HCl(g)", "route": "One closed route along that cycle's net flows, for one unit of Ru. Others run beside it, so its net reaction needn't be the balance. On balance this route takes up no AlCl3 and H2.", "net": {"reaction": "Ru(CO)4(g) → Ru(s) + 4 CO(g)", "electronic energy, and free energy at 200, 300 and 400 °C with each gas at 1 bar, in eV": {"rev-vdW-DF2": [1.98, -0.14, -0.54, -0.94], "r²SCAN+rVV10": [2.05, -0.07, -0.47, -0.86], "optB88-vdW": [1.95, -0.17, -0.57, -0.96], "RPBE": [2.02, -0.09, -0.5, -0.89]}, "agreement": "The functionals agree on the sign at 300 °C, where they differ by up to 0.10 eV, or 19% of its mean size.", "by_other_methods": {"about": "Enthalpy at 298 K, partly from measurement. The gases and the solid's free atoms are in each method, in Gaussians, with rev-vdW-DF2's vibrations. The atoms condense by their elements' measured enthalpies of sublimation (CRC Handbook, 2000), and a compound forms from its elements in rev-vdW-DF2. It has no spin–orbit coupling, whose lowering of a heavy atom would put deposition further downhill. No rate or simulation uses it. Against the tabulated enthalpies of 12 reductions of gaseous halides and oxides by H₂, the mean absolute error was 0.46 eV (20% of the mean size) in ωB97M-V, 0.55 (23%) in ωB97M(2) and 0.35 (15%) in CCSD(T). So ωB97M-V missed our pass mark (0.5 eV and 15%). On the 26 reactions by which the slabs' methods were checked, the mean absolute error was 0.72 eV (21% of the mean size) in ωB97M-V, 0.85 (25%) in ωB97M(2) and 0.32 (9.4%) in CCSD(T). On the 3 that burn ligands, the mean absolute error was 1.68 eV (2.7% of the mean size) in ωB97M-V, 1.68 (2.7%) in ωB97M(2) and 0.32 (2.1%) in CCSD(T) (on the 1 that gave a value). No scored case had Rh or Ir.", "enthalpy_at_25_°C_eV": {"CCSD(T)": 0.55, "ωB97M-V": 0.1, "ωB97M(2)": 0.87}}}, "doses": [{"dose": "Ru3(CO)12", "sum": "Ru(CO)4(g) → Ru(s) + 4 CO(g)", "steps": [{"step": "Ru(CO)4(g) → Ru(CO)4*", "rev-vdW-DF2": [-3.08, 0.0, 0.7, 2.8, 3.7], "r²SCAN+rVV10": [-3.14, 0.0, -1.1, 1.3, 2.9], "optB88-vdW": [-3.11, 0.0, 0.6, 2.7, 3.7], "RPBE": [-1.97, 0.0, 3.7, 3.7, 3.7]}, {"step": "Ru(CO)4* → Ru(CO)3* + CO*", "rev-vdW-DF2": [-0.68, 0.03, 12.2, 12.2, 12.3], "r²SCAN+rVV10": [-0.74, 0.0, 12.5, 12.5, 12.5], "optB88-vdW": [-0.66, 0.03, 12.2, 12.2, 12.3], "RPBE": [-0.82, 0.03, 12.2, 12.2, 12.3], "bonds_at_the_saddle": "Ru–C 2.36 Å", "log10_prefactor": 12.5}, {"step": "Ru(CO)3* → Ru(CO)2* + CO*", "rev-vdW-DF2": [0.96, 1.55, -3.7, -0.9, 1.1], "r²SCAN+rVV10": [1.18, 1.76, -6.0, -2.8, -0.6], "optB88-vdW": [0.87, 1.52, -3.4, -0.7, 1.2], "RPBE": [0.83, 1.77, -6.1, -2.9, -0.6], "bonds_at_the_saddle": "Ru–C 3.48 Å", "log10_prefactor": 12.7}, {"step": "Ru(CO)2* → Ru(CO)* + CO*", "rev-vdW-DF2": [1.45, 2.0, -8.7, -5.1, -2.5], "r²SCAN+rVV10": [1.65, 2.22, -11.1, -7.0, -4.2], "optB88-vdW": [1.36, 1.98, -8.6, -5.0, -2.4], "RPBE": [1.35, 2.21, -11.0, -7.0, -4.1], "bonds_at_the_saddle": "Ru–C 3.40 Å", "log10_prefactor": 12.5}, {"step": "Ru(CO)* → Ru* + CO*", "rev-vdW-DF2": [1.42, 1.91, -8.1, -4.6, -2.2], "r²SCAN+rVV10": [1.49, 1.99, -9.0, -5.4, -2.8], "optB88-vdW": [1.35, 1.91, -8.1, -4.6, -2.2], "RPBE": [1.37, 2.17, -10.9, -7.0, -4.2], "bonds_at_the_saddle": "Ru–C 3.42 Å", "log10_prefactor": 12.2}, {"step": "CO* → CO(g)", "times": "4", "rev-vdW-DF2": [0.86, 0.86, 6.8, 8.2, 9.2], "r²SCAN+rVV10": [0.86, 0.86, 6.7, 8.2, 9.1], "optB88-vdW": [0.88, 0.88, 6.6, 8.0, 9.0], "RPBE": [0.59, 0.59, 9.6, 10.5, 11.1], "log10_prefactor": 15.7}, {"step": "Ru* → Ru(s)", "reaction_energy_eV": {"rev-vdW-DF2": -1.54, "r²SCAN+rVV10": -1.83, "optB88-vdW": -1.37, "RPBE": -1.11}}]}]}, "competing_reactions": {"fastest_steps_of_each_reactant_and_ligand": {"Ru(CO)4*": [{"step": "Ru(CO)4* → Ru(CO)3* + CO*", "values": "as above"}, {"step": "Ru(CO)4* → Ru(CO)4(g)", "rev-vdW-DF2": [3.08, 3.08, -14.6, -9.0, -5.1], "r²SCAN+rVV10": [3.14, 3.14, -15.3, -9.6, -5.6], "optB88-vdW": [3.11, 3.11, -14.9, -9.3, -5.3], "RPBE": [1.97, 1.97, -2.8, 0.7, 3.1], "log10_prefactor": 18.0}], "AlCl3*": [{"step": "AlCl3* → AlCl2* + Cl*", "note": "Its lowest proposed path had no saddle. Any further barrier is the height of a pose on that path over the lowest one.", "rev-vdW-DF2": [0.51, 0.57, 7.9, 9.0, 9.8], "r²SCAN+rVV10": [0.65, 0.69, 6.6, 8.0, 8.9], "optB88-vdW": [0.47, 0.54, 8.1, 9.2, 10.0], "RPBE": [0.34, 0.51, 8.5, 9.5, 10.2], "log10_prefactor": 14.0}, {"step": "AlCl3* → AlCl3(g)", "rev-vdW-DF2": [2.54, 2.54, -9.3, -4.8, -1.6], "r²SCAN+rVV10": [2.66, 2.66, -10.5, -5.8, -2.5], "optB88-vdW": [2.57, 2.57, -9.6, -5.0, -1.9], "RPBE": [1.67, 1.67, 0.0, 2.9, 4.9], "log10_prefactor": 17.6}], "H2*": [{"step": "H2* → H2(g)", "rev-vdW-DF2": [0.05, 0.05, 11.7, 11.7, 11.6], "r²SCAN+rVV10": [0.04, 0.04, 11.8, 11.7, 11.6], "optB88-vdW": [0.06, 0.06, 11.6, 11.6, 11.5], "RPBE": [-0.01, 0.0, 12.3, 12.1, 12.0], "log10_prefactor": 12.1}, {"step": "H2* → 2 H*", "rev-vdW-DF2": [-0.34, 0.86, 1.5, 2.9, 3.9], "r²SCAN+rVV10": [-0.15, 0.84, 1.6, 3.0, 4.0], "optB88-vdW": [-0.44, 0.91, 0.9, 2.4, 3.4], "RPBE": [-0.33, 0.98, 0.2, 1.8, 3.0], "bonds_at_the_saddle": "H–H 1.11 Å", "log10_prefactor": 10.4}], "CO*": [{"step": "CO* → CO(g)", "values": "as above"}, {"step": "CO* → C* + O*", "rev-vdW-DF2": [-0.47, 0.68, 4.5, 5.7, 6.5], "r²SCAN+rVV10": [-0.29, 0.87, 2.5, 4.0, 5.1], "optB88-vdW": [-0.59, 0.61, 5.3, 6.3, 7.0], "RPBE": [-0.27, 1.0, 1.1, 2.9, 4.1], "bonds_at_the_saddle": "C–O 2.13 Å", "log10_prefactor": 11.7}]}, "the_precursor_alone": {"about": "One dose and purge of the precursor on the clean face at 400 °C, in rev-vdW-DF2's simulation.", "gases_given_off_less_taken_up_per_nm2": {"CO(g)": 7.5, "Ru(CO)4(g)": -3.6, "Ru3(CO)12(g)": -0.033}, "left_on_each_nm2": {"Ru(CO)2*": 3.6, "Ru(CO)*": 0.071}, "one_of_its_routes": "Ru(CO)4(g) → Ru(CO)2* + 2 CO(g)", "steps": [{"step": "Ru(CO)4(g) → Ru(CO)4*", "values": "as above"}, {"step": "Ru(CO)4* → Ru(CO)3* + CO*", "values": "as above"}, {"step": "Ru(CO)3* → Ru(CO)2* + CO*", "values": "as above"}, {"step": "CO* → CO(g)", "times": "2", "values": "as above"}]}, "by_thermodynamics": {"about": "Each reactant's most favourable overall reaction by itself or with the film, whatever its rate, among the calculated solids and this network's gases, by rev-vdW-DF2's free energy at 300 °C.", "Ru3(CO)12": {"reaction": "8 RuAl(s) + Ru3(CO)12(g) → 4 Al2O3(s) + 11 Ru(s) + 12 C(s)", "electronic energy, and free energy at 200, 300 and 400 °C with each gas at 1 bar, in eV": {"rev-vdW-DF2": [-36.63, -32.82, -32.06, -31.27], "r²SCAN+rVV10": [-39.01, -35.2, -34.44, -33.65], "optB88-vdW": [-38.18, -34.37, -33.61, -32.82], "RPBE": [-25.85, -22.04, -21.27, -20.48]}, "agreement": "The functionals agree on the sign at 300 °C, where they differ by up to 13.17 eV, or 43% of its mean size."}, "AlCl3": {"reaction": "AlCl3(g) → 1/2 [AlCl3]2(g)", "electronic energy, and free energy at 200, 300 and 400 °C with each gas at 1 bar, in eV": {"rev-vdW-DF2": [-0.63, -0.22, -0.14, -0.06], "r²SCAN+rVV10": [-0.72, -0.3, -0.23, -0.15], "optB88-vdW": [-0.65, -0.24, -0.16, -0.08], "RPBE": [-0.46, -0.05, 0.03, 0.11]}, "agreement": "The functionals disagree on the sign at 300 °C, where they differ by up to 0.26 eV, or 186% of its mean size."}, "H2": "none"}, "decomposition_in_the_gas": {"method": "Single points in Gaussian bases in our DFT code, on PBE0-D3(BJ) structures, for the single steps that a search with the learned potential OrbMol-v2 found likeliest. Saddles have transition-state theory's rates, and bonds that break without one a ceiling, from rejoining at every collision. The rates are for 10 Pa of the vapour in 100 Pa of N2, and are forward ones alone, so less is lost where the products rejoin. Surfaces, chains and routes of several steps aren't counted, and can be far faster. Against 5 measured rates of silanes' and aluminium alkyls' eliminations at high pressure, the rates were off by a mean factor of 18.1 in ωB97M-V, 19.8 in PBE0-D3(BJ) and 86.0 in r²SCAN-D4. As free-energy barriers, in ωB97M-V, 8 differences between them of over 0.2 eV (0.68 on average) were 29% off, and 100% had the right sign. So ωB97M-V missed our pass mark (tenfold, with differences under 50% off and 85% right in sign). No transition metal's rate was checked, nor the slowing at low pressure. These rates aren't in the simulation.", "Ru3(CO)12": {"fastest_at_400_°C": "Ru(CO)4 → Ru(CO)3 + CO", "log10 of a ceiling on the calculated channels' forward rate per second at 200, 300 and 400 °C": {"ωB97M-V": [-1.8, 1.8, 3.9], "PBE0-D3(BJ)": [0.5, 3.7, 4.4], "r²SCAN-D4": [1.1, 4.1, 5.3], "ωB97M(2)": [-1.0, 2.4, 4.8]}, "notes_on_the_results": {"doubts": ["The splitting of Ru3(CO)12 isn't counted as decomposition. In ωB97M-V, under 0.1% of the formula units in 10 Pa are single Ru(CO)4 at 100 °C, and 94.7% at 400 °C. The total lacks their reactions with each other, and the oligomers' own channels, but for a neutral ligand's loss."]}}, "AlCl3": {"fastest_at_400_°C": "AlCl3 → AlCl2 + Cl", "log10 of a ceiling on the calculated channels' forward rate per second at 200, 300 and 400 °C": {"ωB97M-V": [-40.4, -30.4, -24.0], "PBE0-D3(BJ)": [-38.6, -28.8, -22.6], "r²SCAN-D4": [-38.8, -29.1, -22.9], "ωB97M(2)": [-39.3, -29.6, -23.4], "CCSD(T)": [-39.3, -29.6, -23.4]}, "notes_on_the_results": {"doubts": ["The splitting of Al2Cl6 isn't counted as decomposition. In ωB97M-V, 0.134% of the formula units in 10 Pa are single AlCl3 at 100 °C, and 99.8% at 400 °C. The total lacks their reactions with each other, and the oligomers' own channels."]}}, "H2": {"fastest_at_400_°C": "H2 → 2 H", "log10 of a ceiling on the calculated channels' forward rate per second at 200, 300 and 400 °C": {"ωB97M-V": [-39.8, -31.6, -25.8], "PBE0-D3(BJ)": [-38.0, -30.1, -24.5], "r²SCAN-D4": [-39.4, -31.3, -25.6], "ωB97M(2)": [-39.8, -31.6, -25.8], "CCSD(T)": [-40.2, -31.9, -26.1]}}}}, "simulated_growth": {"about": "Simulated every 25 °C. Growth is the metal's atoms a nm² in the last cycle, and counts from 0.15. It's unlimited, as in chemical vapour deposition, if it's over 30 or if a dose of the precursor by itself still deposits over a quarter as much after 200 to 1,900 s of it, on the shared steps, which lack any traps or routes that this cycle's add. That deposit may then still be changing, by tenfold or more. What one reactant deposits otherwise is named at about that share, and etching is a net loss of the metal. Such rates assume an endless supply of gas. Self-limited growth needn't be saturated, since the cycle may clear the residues that stop a reactant by itself. A window is where growth is self-limited, the metal's share of the deposit is within 9 at.% of the film's, the precursor doesn't go on depositing with its residues, and no foreign solid is named. One is named only if it's favoured at the end of every dose (in unlimited growth, of the precursor's), among the elements and the incomplete set of compounds, nearly all binary, that were calculated. The face also has to hold over one atom a nm² of each of its foreign elements, even if only in whole ligands, so a solid may be favoured within a window too. Of several, the one that gains most for each of its atoms is named, though another may be more stable. All four functionals put every checked deposition from a halide, a carbonyl or RuO4 too far uphill, by about half of its enthalpy's mean size, so a lack of growth, or etching, may be false even where they agree.", "doubt": "Any metal from the precursor by itself grows at this compound face's rates, though it would soon cover the face, so such growth may be false. The precursor's carbon has no sink in the model's main runs, so any that stays shuts the face, and limits the growth by assumption. A lack of deposition by the precursor alone, or a window's upper end, is therefore no sign that it's stable. In the other limit, if its carbon can also become graphite with no barrier, which may be too easy, the precursor alone first goes on depositing at 425 °C in rev-vdW-DF2. Only bare C atoms and chains become graphite, so any other fragments can jam the face, and delay that by over 100 K.", "rev-vdW-DF2": {"outcomes": {"50 to 200 °C": "no growth of RuAl, with solid C favoured", "225 to 350 °C": "no growth of RuAl, with solid Al2O3 favoured", "375 °C": "no growth of RuAl, with solid C favoured", "400 to 425 °C": "self-limited growth, off the film's composition, with solid C favoured", "450 to 475 °C": "unlimited growth, off the film's composition, with solid Al2O3 favoured", "500 to 650 °C": "unlimited growth, off the film's composition, with solid C favoured"}, "°C": [100, 150, 200, 250, 300, 350, 400], "Ru in a cycle": [0, 0, 0, 0, 0, 0.018, 0.29], "Al in a cycle": [0, 0, 0, -0.0087, -0.0079, 0.017, 0.11], "Ru from the precursor alone, with no sink for its carbon": [0, 0, 0, 0, 0, 0, 0.056], "Ru from the precursor alone, if its residues can form solids, and its carbon graphite, with no barrier": [0, 0, 0, 0, 0, 0, 0.056], "where_the_film_loses_almost_only_Al,_which_can't_last": "250 to 300 °C", "C left in broken ligands by its first dose": [0.0063, 0.012, 0.0069, 0, 0, 0, 0], "at_375_°C_where_the_cycles_give_no_growth": {"left_on_each_nm2": {"Cl*": 6.6, "Ru(CO)2*": 2.8, "Ru(CO)*": 1.2}, "most_limiting_step": "Ru(CO)2* → Ru(CO)* + CO*, in the dose and purge of AlCl3. Its barrier on the bare face is 2.00 eV. Made ten times faster both ways, it raises the growth a few cycles later from 0.082 to 0.23, the most of 12 tried that pile up no residue. Over the last 20 of 200 more cycles the mean growth is 0.25 with that haste, and 0.082 without."}}, "r²SCAN+rVV10": {"outcomes": {"50 to 275 °C": "no growth of RuAl, with solid C favoured", "300 to 450 °C": "no growth of RuAl, with solid Al2O3 favoured", "475 to 500 °C": "self-limited growth, with solid C favoured", "525 °C": "unlimited growth, with solid Al2O3 favoured", "550 to 650 °C": "unlimited growth, off the film's composition, with solid C favoured"}, "°C": [100, 150, 200, 250, 300, 350, 400], "Ru in a cycle": [0, 0, 0, 0, 0, 0, 0.0089], "Al in a cycle": [0, 0, 0, 0, 0, 0.0073, 0.023], "Ru from the precursor alone, with no sink for its carbon": [0, 0, 0, 0, 0, 0, 0], "Ru from the precursor alone, if its residues can form solids, and its carbon graphite, with no barrier": [0, 0, 0, 0, 0, 0, 0], "C left in broken ligands by its first dose": [0, 0, 0, 0, 0, 0, 0], "at_400_°C_where_the_cycles_give_no_growth": {"left_on_each_nm2": {"Ru(CO)2*": 3.6, "Cl*": 3.5, "Ru(CO)*": 0.16}, "most_limiting_step": "Ru(CO)2* → Ru(CO)* + CO*, in the dose and purge of AlCl3. Its barrier on the bare face is 2.22 eV. Made ten times faster both ways, it raises the growth a few cycles later from 0.0089 to 0.035, the most of 11 tried that pile up no residue. Over the last 20 of 200 more cycles the mean growth is 0.069 with that haste, and 0.0089 without."}}, "optB88-vdW": {"outcomes": {"50 to 200 °C": "no growth of RuAl, with solid C favoured", "225 to 325 °C": "no growth of RuAl, with solid Al2O3 favoured", "350 to 375 °C": "no growth of RuAl, with solid C favoured", "400 to 425 °C": "self-limited growth, off the film's composition, with solid C favoured", "450 to 650 °C": "unlimited growth, off the film's composition, with solid C favoured"}, "°C": [100, 150, 200, 250, 300, 350, 400], "Ru in a cycle": [0, 0, 0, 0, 0, 0.023, 0.34], "Al in a cycle": [0, 0, 0, -0.0068, 0, 0, 0.0064], "Ru from the precursor alone, with no sink for its carbon": [0, 0, 0, 0, 0, 0, 0.068], "Ru from the precursor alone, if its residues can form solids, and its carbon graphite, with no barrier": [0, 0, 0, 0, 0, 0, 0.068], "still_changing_in_the_last_cycle": "275 °C", "where_the_film_loses_almost_only_Al,_which_can't_last": "250 °C", "C left in broken ligands by its first dose": [0.053, 0.11, 0.054, 0.024, 0.015, 0.0075, 0.006], "at_375_°C_where_the_cycles_give_no_growth": {"left_on_each_nm2": {"Cl*": 6.7, "Ru(CO)2*": 2.5, "Ru(CO)*": 1.5}, "most_limiting_step": "Ru(CO)2* → Ru(CO)* + CO*, in the dose and purge of AlCl3. Its barrier on the bare face is 1.98 eV. Made ten times faster both ways, it raises the growth a few cycles later from 0.1 to 0.26, the most of 11 tried that pile up no residue. Over the last 20 of 200 more cycles the mean growth is 0.27 with that haste, and 0.1 without."}}, "RPBE": {"outcomes": {"50 to 450 °C": "no growth of RuAl, with solid C favoured", "475 to 525 °C": "self-limited growth, off the film's composition, with solid C favoured", "550 to 650 °C": "unlimited growth, off the film's composition, with solid C favoured"}, "°C": [100, 150, 200, 250, 300, 350, 400], "Ru in a cycle": [0, 0, 0, 0, 0, 0, 0], "Al in a cycle": [0, 0, 0, 0, 0, 0, -0.044], "Ru from the precursor alone, with no sink for its carbon": [0, 0, 0, 0, 0, 0, 0], "Ru from the precursor alone, if its residues can form solids, and its carbon graphite, with no barrier": [0, 0, 0, 0, 0, 0, 0], "still_changing_in_the_last_cycle": "425 °C", "where_the_film_loses_almost_only_Al,_which_can't_last": "375 to 400 °C", "C left in broken ligands by its first dose": [0, 0, 0, 0, 0, 0, 0], "at_400_°C_where_the_cycles_give_no_growth": {"left_on_each_nm2": {"Cl*": 4.8, "Ru(CO)2*": 3.1, "Ru(CO)*": 0.79}, "most_limiting_step": "Ru(CO)* → Ru* + CO*, in the dose and purge of H2. Its barrier on the bare face is 2.17 eV. Made ten times faster both ways, it raises the growth a few cycles later from 0.0021 to 0.018, the most of 13 tried that pile up no residue. Over the last 20 of 200 more cycles the mean growth is 0.0092 with that haste, and 0.004 without. It makes a bare adatom, which real growth may not need."}}, "rev-vdW-DF2, if every adsorbate crowds every other": {"50 to 225 °C": "no growth of RuAl, with solid C favoured", "250 to 350 °C": "no growth of RuAl, with solid Al2O3 favoured", "375 °C": "no growth of RuAl, with solid C favoured", "400 °C": "self-limited growth, off the film's composition, with solid C favoured", "425 to 650 °C": "unlimited growth, off the film's composition, with solid C favoured"}, "rev-vdW-DF2, if a metal atom can join or leave the film with one halogen, as at a kink": {"50 to 200 °C": "no growth of RuAl, with solid C favoured", "225 to 350 °C": "no growth of RuAl, with solid Al2O3 favoured", "375 °C": "no growth of RuAl, with solid C favoured", "400 to 425 °C": "self-limited growth, off the film's composition, with solid C favoured", "450 to 475 °C": "unlimited growth, off the film's composition, with solid Al2O3 favoured", "500 to 650 °C": "unlimited growth, off the film's composition, with solid C favoured"}}, "one_simulated_cycle": {"about": "Cycle 100 of rev-vdW-DF2's simulation at 400 °C, on each nm². Only the largest amounts are given.", "doses": [{"dose": "Ru3(CO)12", "gases_given_off_less_taken_up": {"CO(g)": 0.68, "Ru(CO)4(g)": -0.28, "AlCl3(g)": 0.021}, "left_after_its_purge": {"Cl*": 5.9, "Ru(CO)2*": 2.8, "Ru(CO)*": 1.2}, "change_in_solids": {"Ru(s)": 0.076, "RuAl(s)": -0.022}}, {"dose": "AlCl3", "gases_given_off_less_taken_up": {"AlCl3(g)": -0.29, "CO(g)": 0.23, "AlCl(g)": 0.018}, "left_after_its_purge": {"Cl*": 6.7, "Ru(CO)2*": 2.7, "Ru(CO)*": 1.2}, "change_in_solids": {"RuAl(s)": 0.28, "Ru(s)": -0.17}}, {"dose": "H2", "gases_given_off_less_taken_up": {"HCl(g)": 0.38, "CO(g)": 0.23, "H2(g)": -0.19, "AlCl3(g)": 0.15}, "left_after_its_purge": {"Cl*": 5.9, "Ru(CO)2*": 2.6, "Ru(CO)*": 1.2}, "change_in_solids": {"Ru(s)": 0.26, "RuAl(s)": -0.15}}]}, "simulated_window_up_to_400_°C": {"rev-vdW-DF2": "none", "r²SCAN+rVV10": "none", "optB88-vdW": "none", "RPBE": "none", "agreement": "No functional has one.", "rev-vdW-DF2, if every adsorbate crowds every other": "none", "rev-vdW-DF2, if a metal atom can join or leave the film with one halogen, as at a kink": "none", "self-limited growth, without the window's other conditions": {"rev-vdW-DF2": "400 °C", "r²SCAN+rVV10": "none", "optB88-vdW": "400 °C", "RPBE": "none"}}}